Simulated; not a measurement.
{"formula": "Bi1.267Ga0.733Te3", "space_group": "R-3m", "property": "random alloy", "of": {"alloy": "(Bi1-xGax)2Te3", "x": 0.367}, "method": {"name": "r²SCAN+rVV10 on a special quasirandom cell of 75 atoms, at 0 K and without the entropy of mixing; the gap is HSE06's without spin–orbit coupling, self-consistent on one k-point, plus what a dense mesh adds in the end members, and with degenerate band edges averaged", "program": "The DFT code, and icet 4.0 for the arrangement", "known_error": "In our tests on 56 compounds of Tl, Pb or Bi, HSE06 without spin–orbit coupling missed the measured gap by 0.5 eV on average, and was usually too wide."}, "notes": ["The distances are means over each shared site's 6 nearest atoms in the structure that is given, and leave out any bond that the cell has formed since.", "The formation energy is relative to rhombohedral Bi, α-Ga and trigonal Te."], "caution": "Some of these results are doubtful; see the notes after them.", "values": {"band_gap_eV": 1.31, "band_gap_with_spin_orbit_eV": null, "gap_type": null, "bowing_at_this_x_eV": null, "end_members_gaps_in_this_structure_eV": {"Bi2Te3": 0.86}, "mixing_energy_meV_per_atom": 6.2, "interaction_parameter_eV_per_shared_site": 0.067, "formation_energy_eV_per_atom": -0.246, "density_g_per_cm3": 6.79, "volume_Å3_per_atom": 34.2, "volume_above_vegards_law_percent": 7.9, "mean_lengths_of_the_given_structures_bonds_Å": {"Bi–Te": 3.17, "Ga–Te": 3.13}}, "structure": {"cell": {"a": 4.305, "c": 32.005}, "sites": [[{"Bi": 0.633, "Ga": 0.367}, "6c", 0, 0, 0.401], ["Te", "3a", 0, 0, 0], ["Te", "6c", 0, 0, 0.2177]], "relaxed_in": "r²SCAN+rVV10", "starting_structure": "one between the relaxed Bi2Te3 and Ga2Te3, both begun in the structure of Bi2Te3, which is a measured one from the Crystallography Open Database"}, "ground_state": {"method": "r²SCAN+rVV10", "program": "dft", "energy_above_hull_meV_per_atom": 64}, "notes_on_the_results": {"notes": ["The cell didn't keep the structure that is given, since its atoms moved up to 1.1 Å from their sites, so its values are those of a distorted form.", "The valence top has only 16% of its weight at Γ and the conduction bottom has only 21% of its weight at Γ, unlike an end member's, so the gap counts as neither direct nor indirect. It may be narrower in a larger cell.", "The gap with spin–orbit coupling has no value, since the coupling may have inverted r²SCAN+rVV10's bands, whose gap is 1.02 eV without it. Taken as it stands, the coupling's change of −0.43 eV would give 0.88 eV.", "The bowing has no value, since Ga2Te3 has no gap in this structure.", "By a learned potential, Ga2Te3 would distort in this structure and gain 89 meV per atom. Its energy and volume leave that out, while the alloy's cell was free to distort, so the mixing energy may be too low, and the departure from Vegard's law may be the distortion's.", "Among measured and predicted phases the hull is of another form of Bi2Te3 (R-3m) and Ga2Te3 (Cc), and lies 58 meV per atom below the end members in this structure, from which the mixing energy is taken.", "The structure is the supercell's average, in Bi2Te3's symmetry, and the atoms lie up to 1.07 Å from its sites. A learned potential took the relaxation's first steps, and DFT finished it."]}, "run_times": {"this_property": ["r²SCAN+rVV10 single point, 3 runs (5 atoms): from 4 s (100 k-points) to 9 s (64 k-points, spin-polarised) on 4 vCPUs, summing to 18 s.", "r²SCAN+rVV10 relaxation, 4 runs (5 atoms): from 3 s (64 k-points, 2 steps) to 19 s (338 k-points, 6 steps) on 4 vCPUs, summing to 34 s.", "r²SCAN+rVV10 single point with band energies, 2 runs (5 atoms, 144 k-points): 6 s (bands at 23 k-points) and 8 s (bands at 94 k-points) on 4 vCPUs (AMD EPYC).", "r²SCAN+rVV10+SOC single point with band energies (5 atoms, 100 k-points, bands at 6 k-points): 7 s on 4 vCPUs (AMD EPYC).", "r²SCAN+rVV10+SOC single point with band energies (5 atoms, 100 k-points, with a search for the band edges over many further k-points): 13 s on 16 vCPUs (AMD EPYC).", "The learned potential PET-MAD, first guess at the structure, which DFT may not use (5 atoms): 9 s on 4 vCPUs (Intel Xeon).", "r²SCAN+rVV10 single point, 6 runs (5 atoms): from 6 s (120 k-points) to 15 s (100 k-points, spin-polarised) on 4 vCPUs (Intel Xeon), summing to 60 s.", "r²SCAN+rVV10 relaxation, 3 runs: from 11 s (5 atoms, 722 k-points, 7 steps) to 8.9 min (75 atoms, 2×2×2 k-mesh, 16 steps) on 16 vCPUs (Intel Xeon), summing to 9.3 min.", "r²SCAN+rVV10 relaxation, 2 runs (5 atoms, 121 k-points): 13 s (5 steps) and 22 s (6 steps) on 4 vCPUs (Intel Xeon).", "r²SCAN+rVV10 single point with band energies, 2 runs: 6 s (5 atoms, 432 k-points, bands at 208 k-points) and 42 s (75 atoms, 1 k-point, bands at 1 k-point) on 16 vCPUs (Intel Xeon).", "r²SCAN+rVV10 single point with band energies (5 atoms, 15 k-points, bands at 6 k-points): 4 s on 4 vCPUs (Intel Xeon).", "The learned potential PET-MAD, relaxations of the shaken end members, with the choice of their supercell (75 atoms): 56 s on 4 vCPUs (Intel Xeon).", "HSE06 single point with band energies, 3 runs (5 atoms, bands at 6 k-points): from 20 s (121 k-points) to 31 s (15 k-points) on 16 vCPUs (Intel Xeon), summing to 74 s.", "icet and the learned potential PET-MAD, search for a special quasirandom structure, and its relaxation to start DFT from (75 atoms): 45 s on 4 vCPUs (Intel Xeon).", "r²SCAN+rVV10+SOC single point with band energies (5 atoms, 15 k-points, bands at 6 k-points): 15 s on 4 vCPUs (Intel Xeon).", "r²SCAN+rVV10+SOC single point with band energies (75 atoms, 1 k-point, bands at 1 k-point): 2.7 min on 16 vCPUs (Intel Xeon).", "HSE06 single point with unfolded bands (75 atoms, 1 k-point, bands at 1 k-point): 20 min on 32 vCPUs (Intel Xeon).", "Together these used 15 vCPU-hours.", "Of these, the runs added for a random alloy's supercell (methods run: r²SCAN+rVV10, a learned potential, HSE06, r²SCAN+rVV10+SOC) used 15 vCPU-hours.", "A calculation may also rest on runs that weren't added for it.", "Its runs, timed or not, include those on its pure end members."]}}